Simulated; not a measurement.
{"molecule": "HfH2F", "what": "How fluorodihydridohafnium ionises, takes up an electron and breaks into ions, in the gas", "formula": "H2FHf", "about": "Each species is calculated as one molecule in vacuum, in its lowest form found. Molecules are chosen to fill series, and some have never been made.", "series": ["The ions of MH2F, in the gas", "The ions of HfFX2, in the gas", "The ions of HfH2X, in the gas", "The ions of HfHₙF, in the gas", "The ions of HfH₃₋ₙFₙ, in the gas", "The ions of HfH2Fₙ, in the gas", "Ions by the loss of H from MH2F, in the gas", "Ions by the loss of X from HfFX2, in the gas", "Ions by the loss of H from HfH2X, in the gas", "Ions by the loss of H from HfH₃₋ₙFₙ, in the gas", "Ions by the loss of H from HfH2Fₙ, in the gas", "Ions by the loss of F from MH2F, in the gas", "Ions by the loss of F from HfFX2, in the gas", "Ions by the loss of X from HfH2X, in the gas", "Ions by the loss of F from HfHₙF, in the gas", "Ions by the loss of F from HfH₃₋ₙFₙ, in the gas"], "method": {"program": "PySCF 2.15.1, with density fitting. Our own code converges most of its orbitals, by direct minimisation, moves the atoms, and does some of its sums in a faster order.", "structures": "Relaxed in ωB97X-D3(BJ) and def2-TZVP (def2-SVP on C and H past 12 atoms), with core potentials beyond Kr, and with diffuse s and p functions for an anion. Differences of its forces gave the harmonic vibrations. Hirshfeld's charges and spins rest on spherical, spin-restricted Hartree–Fock atoms in their ground configurations, with fractional fillings.", "search": "A neutral's shapes, conformers and spins were searched with the learned potential OrbMol-v2, and then with DFT. Each ion was relaxed in its likely spins, first in def2-SVP, from the neutral's structure, from forms that the potential proposed and, with up to 8 atoms, from stretched and bent ones. It's the lowest form that any start reached, even if its bonds changed. Other isomers weren't searched for, and may lie lower.", "energies": "Differences of single points on those structures, with all electrons and scalar relativity (X2C), in x2c-TZVPPall with diffuse s, p and d functions (on H, x2c-TZVPall with a diffuse s). Each electronic state is the lowest found in ωB97X-D3(BJ), and the other methods start from it. Open shells are unrestricted, and so is a singlet where that was found to lower it. The main method is ωB97M-V, whose VV10 term is added after convergence, and B2GP-PLYP is a double hybrid. Each species has the spin that is lowest in ωB97M-V, unless all three other functionals put another lower. PBE0, and r²SCAN more so, tend to spread a hole or an extra electron too widely, which makes such ions too stable. An anion counts only if it holds its electron, in ωB97M-V and at its own structure, since the energy of one that doesn't depends on the basis.", "CCSD(T)": "On BHandHLYP's determinant of the same state, in x2c-QZVPPall with diffuse s to f functions (on H, x2c-TZVPPall with diffuse s and p). The empty orbitals are cut to the natural ones with fillings over about 10⁻⁴, and MP2 adds the rest. The valence is correlated, with the outer core of groups 1 to 12 and the filled d shell of groups 13 and 14. It isn't extrapolated to a complete basis.", "shared_terms": "Every method's value includes the same spin–orbit shift, from two-component X2C with Boettger's screening, in a split-valence basis, with 30% exact and 70% non-collinear Slater exchange, whose spin part is scaled where a transition metal's spin would otherwise change. In tests that scaling itself lowered a state by up to 0.14 eV (2% of an ionisation energy), and which states had it isn't recorded. The shift can also miss much of a degenerate level's lowering, which matters most in small radicals of heavy metals. Adiabatic values and thresholds are for 0 K, with the same unscaled zero-point energies. Vertical ones have none. An affinity is positive where the anion lies below the neutral.", "neutrals_whose_search_was_refined_in_PBE0-D3(BJ)_in_dft": ["HfH2"]}, "checks_against_measurements": ["On 24 measured vertical ionisation energies of transition metals' compounds (d⁰ and d¹⁰ halides and oxides, metallocenes and two carbonyls), ωB97M-V is off by a mean of 0.22 eV (2.3%), which passes the limit of 5% that was set beforehand, as do its trends. It had no case like this one, so this counts as unchecked.", "On 23 measured adiabatic ionisation energies of transition metals' compounds (small oxides, carbonyls, Cp compounds and three monofluorides), ωB97M-V is off by a mean of 0.22 eV (2.9%), which passes the limit of 5% that was set beforehand, as do its trends. It had no case like this one, so this counts as unchecked.", "On 36 measured adiabatic electron affinities of transition metals' compounds (mostly oxides and carbonyls, with only two halides), ωB97M-V is off by a mean of 0.20 eV (9.8%), which passes the limit of 12% that was set beforehand, as do its trends. It had no case like this one, so this counts as unchecked.", "On 14 measured vertical detachment energies (two thirds of them of metal halides' closed-shell anions), ωB97M-V is off by a mean of 0.13 eV (2.7%), but that is too few to judge. It gave no value for 1 more. Its mean signed error is -2.0%, and its largest is 0.22 eV. Its differences between related molecules are 17% off, and 5 of the 5 that are clearly not zero have the right sign. The other methods' mean errors are PBE0-D3(BJ) 11.1% on 14, r²SCAN-D4 15.0% on 14, B2GP-PLYP-D3(BJ) 5.4% on 14, CCSD(T) 1.2% on 14.", "On 16 measured thresholds of dissociative ionisation (of halomethanes, three hydrides and three carbonyls), ωB97M-V is off by a mean of 0.25 eV (2.1%), which passes the limit of 3% that was set beforehand, as do its trends. It had no case like this one, so this counts as unchecked.", "Vertical affinities and the other thresholds have no check of their own."], "check_of_the_search": "120 of these molecules, of up to 25 atoms, were drawn at random and calculated again from other starts, with twice the search. Of 63 main-group ones, 59 kept their ionisation energies and adiabatic affinity within 0.05 eV (about 0.5% of an ionisation energy), and in 1 a value changed by over 0.2 eV or only one search found the ion. Of 57 with a transition metal, 54 kept their ionisation energies and adiabatic affinity within 0.05 eV (about 0.5% of an ionisation energy), and in none a value changed by over 0.2 eV or only one search found the ion.", "check_in_a_second_code": "Psi4 1.11 repeated ωB97M-V's single points for 56 small molecules drawn at random, from its own first guess and with no search for the electronic state. Of 99 adiabatic ionisation energies and affinities, 88 agree within 0.02 eV (about 0.2% of an ionisation energy, or 1% of an affinity), and 9 differ by over 0.1 eV. In 8 of those Psi4's total energies are the higher, as they would be if it stopped in a higher state. The median difference is 0.3 meV. ", "doubts": ["Some of these results are doubtful; see the notes after them."], "ionisation": {"vertical_ionisation_energy": {"eV": {"ωB97M-V": 7.94, "PBE0-D3(BJ)": 8.04, "r²SCAN-D4": 8.15, "B2GP-PLYP-D3(BJ)": 7.97, "CCSD(T)": 7.92}, "agreement": "They agree on its sign, and span 0.23 eV (3% of ωB97M-V's).", "of_which_eV": {"spin–orbit": 0.02}}, "adiabatic_ionisation_energy": {"eV": {"ωB97M-V": 7.43, "PBE0-D3(BJ)": 7.46, "r²SCAN-D4": 7.51, "B2GP-PLYP-D3(BJ)": 7.44, "CCSD(T)": 7.44}, "agreement": "They agree on its sign, and span 0.08 eV (1% of ωB97M-V's).", "of_which_eV": {"zero-point": 0.07, "spin–orbit": -0.01}}, "the_ion's_relaxation_from_the_neutral's_structure_in_ωB97M-V_eV": -0.56, "the_orbital_that_is_emptied_in_ωB97M-V": {"percent_on": {"Hf 5d": 66, "Hf 6s": 27, "beyond the free atoms' filled and partly filled shells": 8}, "rms_radius_Å": 1.5, "without_that_electron_it_is_a": "singlet"}}, "attachment": {"vertical_electron_affinity": {"eV": {"ωB97M-V": 0.55, "PBE0-D3(BJ)": 0.54, "r²SCAN-D4": 0.52, "B2GP-PLYP-D3(BJ)": 0.59, "CCSD(T)": 0.7}, "agreement": "They agree on its sign, and span 0.18 eV (33% of ωB97M-V's).", "of_which_eV": {"spin–orbit": 0.02}}, "adiabatic_electron_affinity": {"eV": {"ωB97M-V": 0.62, "PBE0-D3(BJ)": 0.56, "r²SCAN-D4": 0.61, "B2GP-PLYP-D3(BJ)": 0.62, "CCSD(T)": 0.75}, "agreement": "They agree on its sign, and span 0.19 eV (31% of ωB97M-V's).", "of_which_eV": {"zero-point": 0.04, "spin–orbit": 0.01}}, "anion's_vertical_detachment_energy": {"eV": {"ωB97M-V": 0.75, "PBE0-D3(BJ)": 0.71, "r²SCAN-D4": 0.77, "B2GP-PLYP-D3(BJ)": 0.76, "CCSD(T)": 0.86}, "agreement": "They agree on its sign, and span 0.15 eV (20% of ωB97M-V's).", "of_which_eV": {"spin–orbit": 0.02}}, "the_ion's_relaxation_from_the_neutral's_structure_in_ωB97M-V_eV": -0.04, "the_extra_electron's_orbital_in_the_relaxed_anion_in_ωB97M-V": {"percent_on": {"Hf 5d": 60, "Hf 6s": 33, "beyond the free atoms' filled and partly filled shells": 6}, "rms_radius_Å": 2.1, "without_that_electron_it_is_a": "doublet"}}, "breaking": {"a_threshold_is": "The least energy that an electron has to bring, for two parts at rest in their lowest forms. An ion can appear later than that, since no barrier or rate of breaking is calculated, and attachment happens only at the molecule's resonances, which aren't calculated either. A negative threshold means that the step gives out energy. To break a bond into neutrals or an ion pair, an electron usually has to excite the molecule first, which can take several eV more than the energy given. Only the breaks that are listed were calculated, and another, such as one within a ligand or the loss of H2 or HX, may need less.", "breaks": [{"parts": [{"species": "HfHF", "name": "fluorohydridohafnium", "spins": {"HfHF": "singlet", "HfHF⁺": "doublet", "HfHF⁻": "doublet"}, "in_ωB97M-V_eV": {"adiabatic ionisation energy": 7.22, "adiabatic electron affinity": 0.66}}, {"species": "H", "name": "hydrogen atom", "spins": {"H": "doublet", "H⁺": "singlet", "H⁻": "singlet"}, "in_ωB97M-V_eV": {"adiabatic ionisation energy": 13.45, "adiabatic electron affinity": 0.76}}], "thresholds": [{"bond dissociation energy at 0 K": "HfH2F → HfHF + H", "eV": {"ωB97M-V": 3.17, "PBE0-D3(BJ)": 3.16, "r²SCAN-D4": 3.25, "B2GP-PLYP-D3(BJ)": 3.2, "CCSD(T)": 3.12}, "agreement": "They agree on its sign, and span 0.13 eV (4% of ωB97M-V's).", "of_which_eV": {"zero-point": -0.14, "spin–orbit": 0.0}}, {"dissociative ionisation": "e⁻ + HfH2F → HfHF⁺ + H + 2 e⁻", "eV": {"ωB97M-V": 10.38, "PBE0-D3(BJ)": 10.28, "r²SCAN-D4": 10.36, "B2GP-PLYP-D3(BJ)": 10.29, "CCSD(T)": 10.37}, "agreement": "They agree on its sign, and span 0.10 eV (1% of ωB97M-V's).", "of_which_eV": {"zero-point": -0.11, "spin–orbit": -0.01}, "dissociation_energy_of_HfH2F⁺_into_these_in_ωB97M-V_eV": 2.96}, {"dissociative ionisation": "e⁻ + HfH2F → HfHF + H⁺ + 2 e⁻", "eV": {"ωB97M-V": 16.62, "PBE0-D3(BJ)": 16.8, "r²SCAN-D4": 16.86, "B2GP-PLYP-D3(BJ)": 16.77, "CCSD(T)": 16.72}, "agreement": "They agree on its sign, and span 0.24 eV (1% of ωB97M-V's).", "of_which_eV": {"zero-point": -0.14, "spin–orbit": 0.0}, "dissociation_energy_of_HfH2F⁺_into_these_in_ωB97M-V_eV": 9.19}, {"dissociative attachment": "e⁻ + HfH2F → HfHF⁻ + H", "eV": {"ωB97M-V": 2.5, "PBE0-D3(BJ)": 2.45, "r²SCAN-D4": 2.55, "B2GP-PLYP-D3(BJ)": 2.51, "CCSD(T)": 2.39}, "agreement": "They agree on its sign, and span 0.16 eV (6% of ωB97M-V's).", "of_which_eV": {"zero-point": -0.17, "spin–orbit": -0.05}, "dissociation_energy_of_HfH2F⁻_into_these_in_ωB97M-V_eV": 3.12}, {"dissociative attachment": "e⁻ + HfH2F → HfHF + H⁻", "eV": {"ωB97M-V": 2.4, "PBE0-D3(BJ)": 2.58, "r²SCAN-D4": 2.57, "B2GP-PLYP-D3(BJ)": 2.69, "CCSD(T)": 2.4}, "agreement": "They agree on its sign, and span 0.29 eV (12% of ωB97M-V's).", "of_which_eV": {"zero-point": -0.14, "spin–orbit": 0.0}, "dissociation_energy_of_HfH2F⁻_into_these_in_ωB97M-V_eV": 3.02}, {"ion pair": "e⁻ + HfH2F → HfHF⁺ + H⁻ + e⁻", "eV": {"ωB97M-V": 9.62, "PBE0-D3(BJ)": 9.7, "r²SCAN-D4": 9.69, "B2GP-PLYP-D3(BJ)": 9.78, "CCSD(T)": 9.65}, "agreement": "They agree on its sign, and span 0.16 eV (2% of ωB97M-V's).", "of_which_eV": {"zero-point": -0.11, "spin–orbit": -0.01}}]}, {"parts": [{"species": "HfH2", "name": "hafnium dihydride", "spins": {"HfH2": "singlet", "HfH2⁺": "doublet", "HfH2⁻": "doublet"}, "in_ωB97M-V_eV": {"adiabatic ionisation energy": 7.07, "adiabatic electron affinity": 0.54}}, {"species": "F", "name": "fluorine atom", "spins": {"F": "doublet", "F⁺": "triplet", "F⁻": "singlet"}, "in_ωB97M-V_eV": {"adiabatic ionisation energy": 17.43, "adiabatic electron affinity": 3.34}}], "thresholds": [{"bond dissociation energy at 0 K": "HfH2F → HfH2 + F", "eV": {"ωB97M-V": 7.03, "PBE0-D3(BJ)": 6.99, "r²SCAN-D4": 7.19, "B2GP-PLYP-D3(BJ)": 7.15, "CCSD(T)": 7.05}, "agreement": "They agree on its sign, and span 0.20 eV (3% of ωB97M-V's).", "of_which_eV": {"zero-point": -0.06, "spin–orbit": -0.06}}, {"dissociative ionisation": "e⁻ + HfH2F → HfH2⁺ + F + 2 e⁻", "eV": {"ωB97M-V": 14.1, "PBE0-D3(BJ)": 14.02, "r²SCAN-D4": 14.26, "B2GP-PLYP-D3(BJ)": 14.11, "CCSD(T)": 14.13}, "agreement": "They agree on its sign, and span 0.24 eV (2% of ωB97M-V's).", "of_which_eV": {"zero-point": -0.03, "spin–orbit": 0.0}, "dissociation_energy_of_HfH2F⁺_into_these_in_ωB97M-V_eV": 6.67}, {"dissociative ionisation": "e⁻ + HfH2F → HfH2 + F⁺ + 2 e⁻", "eV": {"ωB97M-V": 24.46, "PBE0-D3(BJ)": 24.43, "r²SCAN-D4": 24.71, "B2GP-PLYP-D3(BJ)": 24.52, "CCSD(T)": 24.38}, "agreement": "They agree on its sign, and span 0.33 eV (1% of ωB97M-V's).", "of_which_eV": {"zero-point": -0.06, "spin–orbit": -0.06}, "dissociation_energy_of_HfH2F⁺_into_these_in_ωB97M-V_eV": 17.03}, {"dissociative attachment": "e⁻ + HfH2F → HfH2⁻ + F", "eV": {"ωB97M-V": 6.49, "PBE0-D3(BJ)": 6.41, "r²SCAN-D4": 6.56, "B2GP-PLYP-D3(BJ)": 6.64, "CCSD(T)": 6.38}, "agreement": "They agree on its sign, and span 0.26 eV (4% of ωB97M-V's).", "of_which_eV": {"zero-point": -0.11, "spin–orbit": -0.15}, "dissociation_energy_of_HfH2F⁻_into_these_in_ωB97M-V_eV": 7.11}, {"dissociative attachment": "e⁻ + HfH2F → HfH2 + F⁻", "eV": {"ωB97M-V": 3.69, "PBE0-D3(BJ)": 3.77, "r²SCAN-D4": 3.9, "B2GP-PLYP-D3(BJ)": 3.8, "CCSD(T)": 3.71}, "agreement": "They agree on its sign, and span 0.21 eV (6% of ωB97M-V's).", "of_which_eV": {"zero-point": -0.06, "spin–orbit": -0.06}, "dissociation_energy_of_HfH2F⁻_into_these_in_ωB97M-V_eV": 4.31}, {"ion pair": "e⁻ + HfH2F → HfH2⁺ + F⁻ + e⁻", "eV": {"ωB97M-V": 10.76, "PBE0-D3(BJ)": 10.8, "r²SCAN-D4": 10.97, "B2GP-PLYP-D3(BJ)": 10.75, "CCSD(T)": 10.79}, "agreement": "They agree on its sign, and span 0.22 eV (2% of ωB97M-V's).", "of_which_eV": {"zero-point": -0.03, "spin–orbit": 0.0}}]}], "notes": ["In ωB97M-V the lowest dissociative ionisation here is e⁻ + HfH2F → HfHF⁺ + H + 2 e⁻, at 10.38 eV. It's the lowest in the other methods too.", "In ωB97M-V the lowest dissociative attachment here is e⁻ + HfH2F → HfHF + H⁻, at 2.40 eV. Another is lower in PBE0-D3(BJ), r²SCAN-D4 and B2GP-PLYP-D3(BJ)."]}, "structures": [{"species": "HfH2F", "spin": "doublet", "⟨S²⟩_in_ωB97M-V": 0.75, "starts_relaxed": {"by the learned potential": 16, "by DFT": 5}, "in_ωB97X-D3(BJ)": {"parts": [{"part": "Hf", "count": 1, "Hirshfeld_charge_e": 0.68, "Hirshfeld_spin": 0.97}, {"part": "H", "count": 2, "distances_Å": {"Hf–H": 1.879}, "Hirshfeld_charge_e": -0.2, "Hirshfeld_spin": 0.01}, {"part": "F", "count": 1, "distances_Å": {"Hf–F": 1.901}, "Hirshfeld_charge_e": -0.28, "Hirshfeld_spin": 0.01}], "angles_degrees": {"F–Hf–H": [119], "H–Hf–H": [121]}, "zero_point_energy_eV": 0.305, "harmonic_wavenumbers_cm⁻¹": "115i 385 580 694 1612 1645", "atoms_Å": "Hf 0.000 0.000 0.000; H 0.431 -1.823 0.141; H -1.704 0.555 -0.563; F 1.279 1.304 0.526"}}, {"species": "HfH2F⁺", "spin": "singlet", "spins_relaxed": ["singlet", "triplet"], "starts_relaxed": {"by the learned potential": 40, "by DFT": 10}, "in_ωB97X-D3(BJ)": {"parts": [{"part": "Hf", "count": 1, "Hirshfeld_charge_e": 1.35}, {"part": "H", "count": 2, "distances_Å": {"Hf–H": 1.791}, "Hirshfeld_charge_e": -0.1}, {"part": "F", "count": 1, "distances_Å": {"Hf–F": 1.826}, "Hirshfeld_charge_e": -0.16}], "angles_degrees": {"F–Hf–H": [103], "H–Hf–H": [104]}, "zero_point_energy_eV": 0.378, "harmonic_wavenumbers_cm⁻¹": "448 488 626 761 1882 1900", "atoms_Å": "Hf 0.000 0.000 0.000; H 0.166 -1.606 0.775; H -1.710 0.437 0.301; F 0.916 1.101 1.133"}}, {"species": "HfH2F⁻", "spin": "singlet", "spins_relaxed": ["singlet", "triplet"], "electronic_energies_of_other_low_spins_over_this_one_eV": {"triplet": {"ωB97M-V": 0.32, "PBE0-D3(BJ)": 0.15, "r²SCAN-D4": 0.18, "B2GP-PLYP-D3(BJ)": 0.37}}, "starts_relaxed": {"by the learned potential": 40, "by DFT": 16}, "in_ωB97X-D3(BJ)": {"parts": [{"part": "Hf", "count": 1, "Hirshfeld_charge_e": -0.14}, {"part": "H", "count": 2, "distances_Å": {"Hf–H": 1.928}, "Hirshfeld_charge_e": -0.27}, {"part": "F", "count": 1, "distances_Å": {"Hf–F": 1.937}, "Hirshfeld_charge_e": -0.33}], "angles_degrees": {"F–Hf–H": [112], "H–Hf–H": [136]}, "zero_point_energy_eV": 0.267, "harmonic_wavenumbers_cm⁻¹": "197 337 400 568 1342 1466", "atoms_Å": "Hf 0.000 0.000 0.000; H 0.672 -1.798 0.186; H -1.648 0.806 -0.591; F 1.309 1.325 0.531"}}], "notes_on_the_results": {"doubts": ["HfH2F keeps 1 imaginary mode, of up to 115i cm⁻¹, which pushing the atoms that way didn't remove.", "In the reference determinant of CCSD(T), HfH2F⁻ is a mixture of spins (⟨S²⟩ is 0.33, against 0.00 for a pure singlet), which makes CCSD(T) less sure.", "In ωB97M-V, HfHF is a mixture of spins (⟨S²⟩ is 0.15, against 0.00 for a pure singlet), and no energy is corrected for that.", "In ωB97M-V, HfH2 is a mixture of spins (⟨S²⟩ is 0.32, against 0.00 for a pure singlet), and no energy is corrected for that.", "In the reference determinant of B2GP-PLYP-D3(BJ), HfH2⁻ is a mixture of spins (⟨S²⟩ is 1.10, against 0.75 for a pure doublet), which makes B2GP-PLYP-D3(BJ) less sure.", "In the reference determinant of CCSD(T), HfH2F⁻ at the neutral's structure is a mixture of spins (⟨S²⟩ is 0.29, against 0.00 for a pure singlet), which makes CCSD(T) less sure."]}, "run_times": ["search over shapes, conformers and spins, with the learned potential OrbMol-v2, 2 runs (3 to 4 atoms): 13 to 18 s each on 4 vCPUs (AMD EPYC).", "ωB97X-D3(BJ) relaxations of a neutral species, with its vibrations, and its single points in four functionals and with spin–orbit coupling, and its ions at that structure, its Hartree–Fock orbitals and its dipole in small fields, in PySCF, 5 runs (1 to 4 atoms): 6 to 353 s each on 4 vCPUs (AMD EPYC).", "CCSD(T) in a quadruple-zeta basis, in PySCF, 3 runs (4 atoms): 60 to 183 s each on 8 vCPUs (AMD EPYC).", "search over the ions' shapes, conformers and spins, with the learned potential OrbMol-v2, 3 runs (3 to 4 atoms): 18 to 21 s each on 4 vCPUs (AMD EPYC).", "ωB97X-D3(BJ) relaxations of a cation, with its vibrations, and its single points in four functionals and with spin–orbit coupling, in PySCF, 5 runs (1 to 4 atoms): 4 to 295 s each on 4 vCPUs (AMD EPYC).", "ωB97X-D3(BJ) relaxations of an anion, with its vibrations, and its single points in four functionals and with spin–orbit coupling, in PySCF, 5 runs (1 to 4 atoms): 4 to 358 s each on 4 vCPUs (AMD EPYC, Intel Xeon).", "CCSD(T) in a quadruple-zeta basis, in PySCF, 12 runs (1 to 3 atoms): 4 to 275 s each on 4 vCPUs (AMD EPYC, Intel Xeon)."]}